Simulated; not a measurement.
{"formula": "Sc6PdBi2", "space_group": "P-62m", "property": "magnetic moments under pressure", "method": {"name": "r²SCAN, from cells of slightly less and more volume with the shape and atoms relaxed, at 0 K", "program": "dft", "known_error": "In our tests of r²SCAN on three strongly magnetic metals, the net moment's fall with pressure was within 12% of the measured one in two of them, but three times too small in YFe₂, and in 29 crystals whose d ln m/d ln V was 1 or more, another meta-GGA found no magnetic order in half, and typically differed by a factor of two in the rest."}, "notes": ["The values leave out spin–orbit coupling.", "The remaining notes are on the crystal's structure and ground state.", "r²SCAN can give a metal moments that are too large, or that the real one lacks, and can choose the wrong order."], "values": {"log_moment_slope_with_log_volume": 0.58, "hydrostatic_bulk_modulus_GPa": 72.4}, "structure": {"cell": {"a": 7.859, "c": 3.956}, "sites": [["Sc", "3f", 0.3966, 0, 0], ["Sc", "3g", 0.7605, 0, 0.5], ["Pd", "1a", 0, 0, 0], ["Bi", "2d", "1/3", "2/3", 0.5]], "relaxed_in": "r²SCAN", "starting_structure": "a calculated one from the Alexandria database"}, "ground_state": {"method": "r²SCAN", "program": "dft", "energy_above_hull_meV_per_atom": 23, "magnetic_order": "ferromagnetic"}, "notes_on_the_results": {"notes": ["With 2% less and more volume (steps of 0.02 in ln V), and the shape and atoms relaxed, in the same magnetic order, the pressure changes by +1.51 and −1.39 GPa, which is a bulk modulus of 72.4 GPa. Each 1% of volume changes a by 0.29% and c by 0.43%.", "The integral of the spin density's size, which is 0.54 μB per atom, changes by −1.20% when squeezed and by +1.14% when stretched, so d ln m/d ln V is 0.58. The net moment changes by −0.042 and +0.039 μB per formula unit."]}, "run_times": {"this_property": ["r²SCAN relaxation in a fixed cell, 5 runs (9 atoms, 637 k-points, spin-polarised): from 37 s (1 step) to 51 s (3 steps) on 16 vCPUs (AMD EPYC), summing to 3.5 min."]}}